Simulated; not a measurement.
{"formula": "Ba6ZrS8", "space_group": "Fm-3m", "property": "surface energy and band edges", "of": {"face": "(2 1 0)", "terminations": ["S, with Ba4S2 at 0.22 Å beneath it as cut", "S, with Ba2ZrS2 at 0.45 Å beneath it as cut"]}, "method": {"name": "r²SCAN+rVV10 on a slab, with HSE06 for the band edges that are marked so", "program": "dft", "known_error": "In our tests on ten faces, ionisation energies were on average 0.4 eV off in HSE06 and 0.8 in r²SCAN, and up to 1.1 and 1.7 too low (MgO), and seven faces' affinities 0.3 and 0.4 eV off on average, and up to 0.9 and 1.2; the surface energy is untested."}, "notes": ["The band edges are the crystal's own, and leave out the face's states in the gap, which either side may hold.", "The cut breaks 10.3 Ba–S (3.13 to 3.17 Å) and 1.7 Zr–S (2.63 Å) bonds per nm², for the two new faces together.", "The slab's two sides differ, so its energy and stress are their means, and any pair of numbers is in the order of the terminations.", "The slab is bare and stoichiometric. A learned potential (PET-OMat) chose its cut and starting positions, from which r²SCAN+rVV10 relaxed it, with its middle held. A reconstruction may have been missed.", "The remaining notes are on the crystal's structure and ground state.", "The gap in r²SCAN+rVV10 is typically 20 to 30% too narrow, by our tests."], "structure": {"cell": {"a": 12.519}, "sites": [["Ba", "24d", 0, 0.25, 0.25], ["Zr", "4a", 0, 0, 0], ["S", "8c", 0.25, 0.25, 0.25], ["S", "24e", 0.2103, 0, 0]], "relaxed_in": "r²SCAN+rVV10", "starting_structure": "a calculated one, made by putting other elements into a structure from the Materials Project or the Crystallography Open Database and relaxing it with the learned potential PET-OMat", "slab": {"atoms": 90, "thickness_A": 16.8, "surface_cell": {"a": 12.52, "b": 15.33, "gamma": 114.1}}}, "values": {"mean_surface_energy_J_per_m2": 0.62, "ionisation_energy_eV": [4.53, 5.16], "electron_affinity_eV": [1.98, 2.6], "ionisation_energy_hse06_eV": [4.87, 5.5], "electron_affinity_hse06_eV": [1.71, 2.33], "filled_surface_states_above_valence_top_eV": 0.51, "mean_tensile_surface_stress_averaged_over_directions_N_per_m": 0.3, "outer_atoms_move_out_from_slab_middle_A": [{"S": -0.35}, {"S": -0.41}]}, "ground_state": {"method": "r²SCAN+rVV10", "program": "dft", "energy_above_hull_meV_per_atom": 46, "magnetic_order": "none"}, "notes_on_the_results": {"notes": ["Another cut of this face gives 0.64 J/m², as the mean of its two sides."]}, "run_times": {"this_property": ["The learned potential PET-OMat, first guess at the structure, which DFT may not use (15 atoms): 9 s on 4 vCPUs (Intel Xeon).", "The learned potential PET-OMat, screening and relaxations of candidate slabs, 3 runs (at most 128 atoms): from 65 s (1 face) to 2.4 min (7 faces) on 16 vCPUs, summing to 5.2 min.", "r²SCAN+rVV10 single point, 15 runs: from 21 s (45 atoms, 9 k-points, cell with vacuum) to 7.5 min (75 atoms, 28 k-points, cell with vacuum) on 16 vCPUs, summing to 29 min.", "r²SCAN+rVV10 single point (30 atoms, 4 k-points, cell with vacuum): 64 s on 4 vCPUs (Intel Xeon).", "r²SCAN+rVV10 single point, 4 runs: from 22 s (15 atoms, 36 k-points) to 51 s (30 atoms, 9 k-points, cell with vacuum) on 4 vCPUs (Intel Xeon), summing to 2.1 min.", "r²SCAN+rVV10 relaxation in a fixed cell (30 atoms, 4 k-points, cell with vacuum, 5 steps): 46 s on 4 vCPUs (Intel Xeon 6975P-C).", "r²SCAN+rVV10 relaxation in a fixed cell, 5 runs (4 k-points, cell with vacuum): from 29 s (45 atoms, 6 steps) to 3.0 min (90 atoms, 6 steps) on 16 vCPUs, summing to 7.8 min.", "r²SCAN+rVV10 single point with band energies, 3 runs (bands at 10 k-points, cell with vacuum): from 35 s (45 atoms, 9 k-points) to 4.4 min (90 atoms, 4 k-points) on 16 vCPUs (Intel Xeon), summing to 8.0 min.", "r²SCAN+rVV10 single point with band energies, 2 runs (15 atoms, bands at 1 k-point): 10 s (3×3×3 k-mesh) and 11 s (16 k-points) on 4 vCPUs (Intel Xeon).", "HSE06 single point with band energies (15 atoms, 3×3×3 k-mesh, bands at 1 k-point): 16 s on 16 vCPUs (AMD EPYC 9R45).", "HSE06 single point, 3 runs (cell with vacuum): from 22 s (30 atoms, 4 k-points) to 98 s (60 atoms, 1 k-point) on 16 vCPUs, summing to 3.2 min.", "Together these used 15 vCPU-hours.", "These runs were for 5 cuts of its faces together."]}}